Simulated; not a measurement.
{"material": "amorphous Si₅₂Mg₄₈ oxide", "family": "silicate glasses and oxynitrides", "design": {"base": "Si", "second": "Mg", "second_percent": 48, "third": null, "third_percent": 0, "fourth": null, "fourth_percent": 0, "nitrogen": 0}, "nominal_atomic_percent": {"Mg": 19.05, "O": 60.32, "Si": 20.63}, "method": "One cell of this glass, which learned potentials quenched from the melt and DFT then relaxed. One cell's values scatter about the glass's. Springs kept the hot anions from pairing. So fast a quench leaves more disorder than a real glass has, and the composition may really crystallise or unmix. VASP then calculated the cells in r²SCAN+rVV10 at one k-point, without spin. A cell counts as relaxed if no force is over 0.15 eV/Å. A learned potential proposes how the ions follow a strain or a field, and directions in which it slides are pinned. That can leave one cell's modulus a fifth too high. The moduli are Voigt's averages, an upper bound. Neighbours are counted within 1.32 times the cation's usual distance to its three nearest anions, and their means are over the cations. The mean bond length averages each kind of bond's median. The formation energy is from the elements' crystals and molecules, whose runs had their own cutoff and k-meshes, with no correction. The electrons' responses are plain r²SCAN's. The spectrum is of independent electrons on a finer mesh, with the empty bands raised by HSE06's shift. Tauc's line is fitted where α is 30,000 to 200,000 per cm, and no gap is given where it ends well below the cells' lowest transitions. The index is at 633 nm, from ε∞ in a finite field, with that spectrum's dispersion.", "check_against_measurements": {"summary": "Against measurements on dense films and bulk glasses of oxides and oxynitrides, this method's mean error, and its root-mean-square error in a change, were: density 1% low and 5% (45 cases); Young's modulus 18% low and 21% (29 cases); index 1% high and 3% (34 cases); dielectric constant κ 3% low and 37% (76 cases); Tauc gap 13% low and 23% (31 cases, and 1 with no value). Over amorphous materials of all sorts, they were 1% high and 2% for 50 bond lengths, and 1% high and 13% for 53 coordination numbers. No formation energy or thermal conductivity was compared.", "properties": {"density": {"bar": "met", "least_change_taken_as_resolved": "12%"}, "Young's modulus": {"bar": "missed, with an error in a change of 21% (23% among films), against a bar of 11% and 64% for predicting no change", "least_change_taken_as_resolved": "26%"}, "refractive index": {"bar": "missed, with an error in a change of 4.1% among films, against a bar of 3.5% and 19% for predicting no change", "least_change_taken_as_resolved": "7%"}, "dielectric constant κ": {"bar": "missed, with an error in a change of 37% (45% among films), against a bar of 15% and 90% for predicting no change", "least_change_taken_as_resolved": "57%"}, "Tauc gap": {"bar": "missed, with an error in a change of 23%, against a bar of 9% and 39% for predicting no change", "least_change_taken_as_resolved": "26%"}, "mean bond length": {"bar": "missed, with an error in a change of 2.7% among films, against a bar of 2% and 22% for predicting no change", "least_change_taken_as_resolved": "4%"}, "mean coordination number": {"bar": "missed, with an error in a change of 13% (15% among films), against a bar of 10% and 69% for predicting no change", "least_change_taken_as_resolved": "17%"}}}, "atoms_in_the_cell": {"Mg": 19, "O": 61, "Si": 21}, "density_g_per_cm3": 2.813, "youngs_modulus_gpa": 103.862, "mean_coordination": 4.45, "mean_bond_length_angstrom": 1.839, "formation_energy_ev_per_atom": -2.988, "bulk_modulus_gpa": 75.075, "shear_modulus_gpa": 40.909, "failures": [], "structure_from_the_learned_potential": {"cubic_cell_side_angstrom": 10.638, "positions_angstrom": {"Mg": [[3.587, 9.205, 2.847], [9.981, 7.146, 5.97], [1.826, 4.647, 5.566], [2.055, 1.31, 0.029], [5.384, 0.352, 7.803], [4.019, 2.882, 6.478], [2.053, 1.342, 4.189], [5.645, 8.556, 5.868], [6.785, 3.268, 5.185], [8.504, 8.077, 2.998], [9.607, 1.738, 3.886], [10.55, 9.986, 5.959], [5.166, 7.075, 1.222], [1.485, 8.517, 0.376], [1.476, 8.981, 8.318], [3.312, 5.873, 3.331], [6.839, 3.225, 8.235], [4.328, 7.793, 8.419], [7.146, 6.4, 8.62]], "O": [[4.771, 3.298, 0.327], [9.569, 7.787, 1.147], [0.378, 4.908, 2.155], [5.155, 6.088, 8.295], [7.514, 4.089, 1.549], [6.642, 5.137, 3.789], [2.39, 8.92, 4.529], [10.297, 8.216, 4.105], [8.809, 6.063, 7.524], [7.114, 7.735, 4.486], [9.766, 3.6, 8.161], [8.448, 3.428, 3.983], [2.424, 6.454, 4.933], [2.306, 3.227, 1.235], [9.724, 2.138, 10.394], [2.558, 7.404, 9.291], [3.381, 4.707, 6.754], [0.64, 5.639, 8.605], [0.984, 6.504, 0.448], [0.107, 8.681, 9.632], [1.076, 8.017, 6.602], [7.271, 4.529, 9.465], [5.961, 1.769, 9.155], [6.761, 6.445, 0.404], [9.59, 1.059, 7.995], [9.214, 8.788, 6.814], [7.345, 9.436, 2.181], [5.257, 6.315, 5.617], [9.253, 5.403, 0.145], [3.853, 5.525, 1.47], [4.077, 0.853, 0.213], [6.632, 8.032, 7.425], [0.05, 5.177, 6.118], [7.503, 2.25, 6.721], [7.44, 10.457, 7.611], [9.123, 0.651, 5.483], [1.675, 8.789, 2.242], [5.365, 10.476, 5.74], [6.471, 1.188, 1.029], [4.866, 7.191, 3.23], [0.655, 0.574, 1.09], [5.017, 2.356, 4.928], [5.808, 4.06, 6.79], [8.812, 1.077, 2.151], [6.58, 0.879, 3.599], [1.39, 10.583, 7.149], [1.257, 2.014, 8.791], [2.403, 9.968, 9.965], [8.185, 8.293, 9.312], [8.913, 5.992, 2.69], [4.889, 9.542, 9.115], [3.847, 0.41, 3.576], [2.003, 2.307, 6.035], [0.665, 2.447, 3.232], [0.616, 10.612, 4.108], [2.754, 4.79, 9.872], [8.989, 10.242, 0.116], [3.639, 1.4, 7.749], [2.45, 4.172, 3.691], [3.743, 8.215, 6.629], [4.225, 8.85, 0.969]], "Si": [[6.045, 6.59, 4.219], [2.443, 7.824, 5.756], [3.478, 4.244, 0.579], [3.968, 9.892, 10.378], [0.955, 9.097, 3.643], [2.063, 1.366, 7.395], [7.256, 0.37, 2.203], [10.152, 6.085, 1.304], [9.775, 0.849, 0.797], [10.24, 2.245, 8.863], [1.372, 3.712, 2.577], [7.639, 5.094, 0.261], [5.411, 1.829, 0.012], [4.843, 5.355, 6.912], [8.03, 4.621, 2.996], [7.945, 8.883, 7.769], [9.355, 8.706, 10.388], [8.405, 0.962, 6.872], [10.092, 5.108, 7.625], [5.173, 0.822, 4.453], [1.736, 6.054, 9.676]]}}, "structure_relaxed_by_dft": {"cubic_cell_side_angstrom": 10.617, "positions_angstrom": {"Mg": [[3.599, 9.175, 2.845], [9.952, 7.123, 5.944], [1.809, 4.625, 5.55], [2.053, 1.306, 0.03], [5.376, 0.363, 7.782], [4.005, 2.886, 6.471], [2.057, 1.35, 4.177], [5.618, 8.537, 5.855], [6.763, 3.248, 5.168], [8.49, 8.062, 2.997], [9.594, 1.732, 3.9], [10.532, 9.937, 5.935], [5.148, 7.063, 1.215], [1.52, 8.486, 0.355], [1.476, 8.966, 8.291], [3.292, 5.869, 3.32], [6.825, 3.22, 8.211], [4.342, 7.79, 8.406], [7.123, 6.381, 8.603]], "O": [[4.775, 3.305, 0.335], [9.557, 7.768, 1.152], [0.399, 4.922, 2.167], [5.138, 6.072, 8.292], [7.51, 4.057, 1.542], [6.606, 5.119, 3.765], [2.395, 8.897, 4.513], [10.283, 8.205, 4.096], [8.778, 6.054, 7.512], [7.114, 7.706, 4.481], [9.745, 3.598, 8.155], [8.427, 3.417, 3.988], [2.407, 6.43, 4.923], [2.299, 3.221, 1.225], [9.71, 2.147, 10.398], [2.569, 7.396, 9.274], [3.362, 4.704, 6.745], [0.646, 5.64, 8.562], [0.988, 6.487, 0.435], [0.116, 8.657, 9.611], [1.059, 8.006, 6.582], [7.249, 4.523, 9.442], [5.949, 1.772, 9.133], [6.753, 6.428, 0.426], [9.556, 1.059, 8.001], [9.19, 8.762, 6.801], [7.325, 9.416, 2.185], [5.235, 6.312, 5.603], [9.243, 5.382, 0.142], [3.831, 5.529, 1.463], [4.074, 0.859, 0.22], [6.602, 8.009, 7.415], [0.031, 5.16, 6.09], [7.472, 2.232, 6.7], [7.417, 10.429, 7.601], [9.117, 0.636, 5.479], [1.687, 8.756, 2.223], [5.35, 10.456, 5.731], [6.475, 1.195, 1.031], [4.847, 7.199, 3.225], [0.67, 0.568, 1.105], [4.988, 2.358, 4.919], [5.801, 4.061, 6.768], [8.803, 1.069, 2.166], [6.572, 0.89, 3.603], [1.377, 10.564, 7.126], [1.253, 2.009, 8.778], [2.399, 9.963, 9.926], [8.164, 8.274, 9.304], [8.894, 5.974, 2.69], [4.893, 9.538, 9.092], [3.839, 0.405, 3.559], [1.983, 2.319, 6.026], [0.656, 2.451, 3.23], [0.628, 10.596, 4.096], [2.752, 4.768, 9.832], [8.98, 10.226, 0.12], [3.631, 1.399, 7.733], [2.471, 4.151, 3.684], [3.725, 8.197, 6.629], [4.203, 8.828, 0.956]], "Si": [[6.027, 6.576, 4.207], [2.431, 7.803, 5.743], [3.472, 4.24, 0.57], [3.964, 9.883, 10.35], [0.963, 9.084, 3.618], [2.052, 1.368, 7.38], [7.246, 0.375, 2.207], [10.14, 6.075, 1.3], [9.766, 0.848, 0.814], [10.215, 2.244, 8.861], [1.38, 3.707, 2.574], [7.629, 5.075, 0.262], [5.408, 1.834, 0.017], [4.825, 5.35, 6.901], [8.007, 4.604, 2.99], [7.92, 8.856, 7.758], [9.344, 8.689, 10.371], [8.386, 0.95, 6.862], [10.065, 5.099, 7.603], [5.157, 0.825, 4.444], [1.74, 6.039, 9.641]]}}, "run_times": ["melt and quench on the learned potential PET-MAD-S 1.6 (with VASP's single points, to correct its pressure), 6 runs (98 to 101 atoms): 5,096 to 6,562 s each on 4 vCPUs (AMD EPYC).", "r²SCAN+rVV10 relaxation in VASP, 6 runs (98 to 101 atoms): 242 to 387 s each on 16 vCPUs (AMD EPYC, Intel Xeon).", "r²SCAN response to a field in VASP, 4 runs (98 to 101 atoms): 448 to 1,025 s each on 16 vCPUs (AMD EPYC, Intel Xeon).", "r²SCAN+rVV10 force constants in VASP, 4 runs (98 to 101 atoms): 488 to 610 s each on 16 vCPUs (AMD EPYC).", "r²SCAN+rVV10 elastic constants in VASP, 6 runs (98 to 101 atoms): 604 to 2,092 s each on 16 vCPUs (AMD EPYC, Intel Xeon).", "HSE06 levels in VASP, 4 runs (98 to 101 atoms): 79 to 141 s each on 16 vCPUs (AMD EPYC, Intel Xeon).", "r²SCAN optical spectrum in VASP, 4 runs (98 to 101 atoms): 276 to 637 s each on 16 vCPUs (AMD EPYC, Intel Xeon).", "r²SCAN response to a field in VASP (again, by damped steps, as the Born charges had missed their sum rule) (101 atoms): 1,503 s on 16 vCPUs (AMD EPYC)."]}